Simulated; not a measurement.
{"formula": "RbHgRuBr6", "space_group": "P312", "property": "orbital make-up of the electronic states", "method": {"name": "r²SCAN+rVV10, with Löwdin's projections of the states", "program": "our DFT code", "known_error": "In our tests on 61 crystals, our DFT code and VASP agreed within 0.05 eV on a centre and 1 point on a share nine times in ten, but another choice of orbitals often changes a share by 10 to 60% of itself, and typically moves a centre by 0.1 eV, or by 0.3 for an early metal's d and 0.7 for a metal's p."}, "notes": ["Our DFT code projects the states on free atoms' orbitals, made orthogonal by Löwdin's method, and our own script averages over energy, so counts and shares are approximate.", "The values leave out spin–orbit coupling.", "The remaining notes are on the crystal's structure and ground state.", "Without a U, the gap in r²SCAN+rVV10 of a compound with moments on an open d shell can be several times too narrow.", "The magnetic orders were compared without spin–orbit coupling, which is strong on Ru, and can change which is lowest.", "r²SCAN+rVV10 can choose the wrong magnetic order, or give one to a crystal that really has none."], "values": {"filled_shells": null, "shares_of_the_band_edges_percent": null}, "structure": {"cell": {"a": 6.952, "c": 7.371}, "sites": [["Rb", "1a", 0, 0, 0], ["Hg", "1d", "1/3", "2/3", 0.5], ["Ru", "1f", "2/3", "1/3", 0.5], ["Br", "6l", 0.3757, 0.0345, 0.3044]], "relaxed_in": "r²SCAN+rVV10", "starting_structure": "a calculated one from the Alexandria database"}, "ground_state": {"method": "r²SCAN+rVV10", "program": "our DFT code", "energy_above_hull_meV_per_atom": 65, "magnetic_order": "antiferromagnetic"}, "notes_on_the_results": {"notes": ["A run for this analysis departs from the ground state's: the gap between the same k-points is 0.23 eV in place of 0.41. So one of the two isn't converged, or they are in different states. For that reason its figures, which follow, don't count as the crystal's values. Filled states per atom, of the shells that this analysis covers, with their centre, and in brackets their mean energies around the 10% and the 90% mark: Rb 4p, 6.0 electrons at −10.45 eV (−10.49 to −10.41); Hg 5d, 10.0 electrons at −6.28 eV (−6.50 to −4.97); Ru 4d, 6.4 electrons at −2.32 eV (−4.28 to −0.13); Br 4p, 5.4 electrons at −2.65 eV (−4.61 to −1.11). Energies are from the valence-band top, and states are counted down to −12 eV, or −17 for Rb 4p, Hg 5d and Br 4p. A shell may have gaps between its marks, and a little weight in a distant band can pull either one far out. The highest energy at which Rb 4p holds most of the states is −10.39 eV, and the next band begins 3.85 eV above that.", "A run for this analysis departs from the ground state's: the gap between the same k-points is 0.23 eV in place of 0.41. So one of the two isn't converged, or they are in different states. For that reason its figures, which follow, don't count as the crystal's values. States within 0.3 eV of the valence-band top: 67% Ru 4d, 29% Br 4p and 3% in other orbitals. The highest filled state itself is 70% Ru 4d, 25% Br 4p and 4% in other orbitals. States within 0.3 eV of the conduction-band bottom: 72% Ru 4d and 26% Br 4p. The lowest empty state itself is 71% Ru 4d and 27% Br 4p. The analysis covers only Hg 5d, Ru 4d and Br 4p, so any other shell, such as the s of Rb, Hg and Ru, counts among the other orbitals, however large its part."]}, "run_times": {"this_property": ["Our DFT code, r²SCAN+rVV10 single point with density of states, 2 runs (18 atoms, 9×9×9 k-mesh for the density of states, spin-polarised): 7.0 min (5×5×5 k-mesh) and 11 min (7×7×7 k-mesh) on 16 vCPUs (Intel Xeon)."]}}